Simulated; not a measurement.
{"formula": "CuTaS3", "space_group": "P2_1/m", "property": "refractive index and optical absorption", "method": {"name": "r²SCAN+rVV10 by independent particles, moved to HSE06's gap, without excitons, local fields, phonons or spin–orbit coupling", "program": "dft", "known_error": "In our tests on 54 crystals with direct gaps over 1.2 eV, it missed the refractive index measured below the gap by 3% on average, while Abbe numbers were about a quarter too high, and absorption near the edge was often only half the measured."}, "notes": ["The onsets share the error of HSE06's gap. In our tests on nine compounds of Cu with an early transition metal, HSE06 was usually too wide, by 0.3 eV on average, and in two such oxides of Ag it was within 0.25.", "Coordinates of k are in the reciprocal axes of the conventional cell.", "The remaining notes are on the crystal's structure and ground state.", "r²SCAN+rVV10 puts Cu's and Ag's filled d levels too high, so such a compound's gap is typically 0.6 to 1.1 eV too narrow, and can close."], "caution": "Some of these results are doubtful; see the notes after them.", "structure": {"cell": {"a": 5.95, "b": 3.463, "c": 9.872, "beta": 81.16}, "sites": [["Cu", "2e", 0.1353, 0.25, 0.249], ["Ta", "2e", 0.5117, 0.25, 0.6928], ["S", "2e", 0.2744, 0.25, 0.4531], ["S", "2e", 0.7664, 0.25, 0.232], ["S", "2e", 0.6952, 0.25, 0.8771]], "relaxed_in": "r²SCAN+rVV10", "starting_structure": "a calculated one from the Alexandria database"}, "values": {"refractive_index_at_long_wavelengths": 3.34, "electronic_permittivity": 11.2, "refractive_index_at_589_nm": 3.15, "refractive_index_at_589_nm_by_polarisation": {"at 25° from a": 2.83, "at 17° from c": 3.16, "along b": 3.49}, "birefringence_at_long_wavelengths": 0.739, "birefringence_at_589_nm": 0.661, "abbe_number": null, "onset_of_direct_absorption_at_1_per_μm_eV": 0.99, "onset_above_band_gap_eV": 0.15, "onset_of_direct_absorption_at_10_per_μm_eV": 1.35, "direct_absorption_at_589_nm_per_μm": 17, "efficiency_of_an_ideal_solar_cell_0.5_μm_thick_by_direct_absorption_percent": 24.4}, "ground_state": {"method": "r²SCAN+rVV10", "program": "dft", "energy_above_hull_meV_per_atom": 59, "magnetic_order": "none"}, "notes_on_the_results": {"notes": ["Every transition is moved up by 0.59 eV, which makes the least direct gap 0.99 eV, as in HSE06. The band gap in HSE06 is 0.84 eV, and without phonons nothing is absorbed between the two.", "The transition across r²SCAN+rVV10's least direct gap, at the zone-boundary point k = (0.5, 0, 0.5), is weak: its Kane energy 2|p|²/m is 0.48 eV, as a mean over polarisations. The first transition at that point whose mean Kane energy is 1 eV or more lies 1.22 eV higher.", "Some polarisation reaches 1 per μm at 0.99 eV, and at 1.38 eV all of them do, a spread of 0.39 eV. The first polarisation lies along b and the last at 3° from c, 90° apart.", "Up to 8 eV, the mean ε₂, smoothed by 0.1 eV, has peaks of 7.6 at 1.6 eV, 10 at 3.5 eV, 7.5 at 5.5 eV and 6.5 at 7.2 eV.", "Light of 589 nm lies above the direct gap, so the index there is the real part of a complex one, which we haven't tested and which can change fast with the wavelength. The mean index doesn't rise from 656 nm to 486, where it is 3.12 and 2.94, so it has no Abbe number.", "Sunlight (AM1.5G) offers 52.6 mA/cm² above the band gap of 0.84 eV, of which a film 500 nm thick on a mirror, with no reflection at its front, absorbs 48.2 by direct transitions. With only the radiative loss of a perfect absorber with that gap, a film's efficiency would be 24.4%. That is as uncertain as the absorption near the edge.", "The shift exceeds the gap that it corrects, so the strength of the absorption near the edge is uncertain. Local fields would lower the index and the absorption most for light polarised perpendicular to its layers. In our tests on four layered semiconductors, that index less the one within the layers was 0.2 to 0.6 too high, so a large birefringence may be half the real one, and a small one many times too small or of the wrong sign.", "The remaining notes are on the crystal's structure and ground state.", "The crystal's relaxation moved far from the starting structure.", "The crystal lies 59 meV per atom above another structure of this formula, a measured one (COD 1539850) in space group Pnma."]}, "run_times": {"this_property": ["HSE06 single point with band energies (10 atoms, 80 k-points, bands at 5 k-points): 20 s on 16 vCPUs (AMD EPYC).", "HSE06 single point (10 atoms, 80 k-points): 15 s on 16 vCPUs (AMD EPYC).", "r²SCAN+rVV10 single point with independent-particle optics (10 atoms, 150 k-points, 75-point k-mesh for the optics, 100 bands, k·p interpolation between the k-points): 50 s on 4 vCPUs (AMD EPYC).", "r²SCAN+rVV10 single point with independent-particle optics (10 atoms, 150 k-points, 1 k-point for the optics, 23 empty bands): 33 s on 4 vCPUs (AMD EPYC).", "Together these used 15 vCPU-minutes."]}}